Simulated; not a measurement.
{"formula": "Ca2Rh5GaSi2", "space_group": "P4/mbm", "property": "Bader charges", "method": {"name": "r²SCAN, with Bader's analysis of the density", "program": "our DFT code", "known_error": "In our tests on over 100 crystals, our DFT code's and VASP's mean charges of an element differed by 0.01 e in the median, and by about 0.3 e at most, in perchlorates, where our DFT code's match a calculation with all the electrons."}, "notes": ["Sites are numbered by element in the order of the structure's list, and are given only where an element's atoms differ by 0.05 e or more.", "A Bader charge is not an oxidation state: in a salt it's usually smaller, and in an alloy it also counts how the atoms share the space.", "Our own script averages the atoms' charges, and gives any maximum of the density on a bond between two like atoms of a non-metal or metalloid to those atoms.", "Electrons between the atoms, as in an electride, count as an atom's unless the density has a maximum there."], "values": {"mean_charges_e": {"Ca": 1.34, "Rh": -0.91, "Ga": 0.36, "Si": 0.76}, "charges_of_unlike_sites_e": {"Rh1": -1.01, "Rh2": -0.88}, "mean_basin_volumes_Å3": {"Ca": 11.9, "Rh": 19.8, "Ga": 14.0, "Si": 10.5}}, "structure": {"cell": {"a": 9.933, "c": 3.192}, "sites": [["Ca", "4g", 0.1729, 0.6729, 0], ["Rh", "2c", 0, 0.5, 0.5], ["Rh", "8j", 0.0679, 0.207, 0.5], ["Ga", "2a", 0, 0, 0], ["Si", "4g", 0.3725, 0.8725, 0]], "relaxed_in": "r²SCAN", "starting_structure": "a calculated one from the Alexandria database"}, "ground_state": {"method": "r²SCAN", "program": "our DFT code", "energy_above_hull_meV_per_atom": 24, "magnetic_order": "none"}, "run_times": {"this_property": ["Our DFT code, r²SCAN single point with Bader charges (20 atoms, 288 k-points): 27 s on 16 vCPUs (Intel Xeon)."]}}